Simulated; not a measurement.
{"formula": "FeMo2S4", "space_group": "C2/c", "property": "spontaneous polarisation and its reversal", "method": {"name": "the symmetry of the structure as r²SCAN relaxed it, within 0.03 Å", "program": "dft", "known_error": "A shallow polar well can be lost in this method, as that of SbSI, a real ferroelectric, was in our tests."}, "notes": ["The remaining notes are on the crystal's structure and ground state.", "r²SCAN's large moments can open a gap in a chalcogenide or pnictide of Fe, Co or Ni that is really a metal, as FeSe is, though a real gap may also be over twice as wide.", "r²SCAN can choose the wrong magnetic order, or give one to a crystal that really has none.", "r²SCAN puts the magnetic metals Cr, Fe and Co too low in energy beside many of their compounds, so this crystal's energy above the hull may be too high."], "structure": {"cell": {"a": 11.9, "b": 6.557, "c": 13.024, "beta": 114.92}, "sites": [["Fe", "8f", 0.241, 0.1232, 0.2496], ["Mo", "8f", 0.0897, 0.1512, 0.9923], ["Mo", "8f", 0.0985, 0.4009, 0.4939], ["S", "8f", 0.0177, 0.1283, 0.1344], ["S", "8f", 0.0387, 0.3807, 0.6466], ["S", "8f", 0.2348, 0.133, 0.8872], ["S", "8f", 0.2471, 0.3797, 0.3948]], "relaxed_in": "r²SCAN", "starting_structure": "a measured one from the Crystallography Open Database"}, "values": {"spontaneous_polarisation_μC_per_cm2": 0}, "ground_state": {"method": "r²SCAN", "program": "dft", "energy_above_hull_meV_per_atom": 69, "magnetic_order": "antiferromagnetic"}, "notes_on_the_results": {"notes": ["The polar starting structure relaxes into one that isn't polar, and so has nothing to reverse.", "The remaining notes are on the crystal's structure and ground state.", "The crystal's relaxation began in space group Cc with 28 atoms in the primitive cell, and ended within 0.03 Å of the higher symmetry of space group C2/c."]}}